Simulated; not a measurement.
{"formula": "YbRh(CO3)2", "space_group": "P-1", "property": "magnetic ground state among collinear orders", "method": {"name": "r²SCAN", "program": "dft", "known_error": "On compounds of Ce, Yb and the actinides in our tests, it told rightly whether a magnet has a net moment or is an antiferromagnet in 29 of 41, and gave moments to 30 of 43 that have no magnetic order. Its competing phases and elements may have used any of our builds. Put on one zero, their energies agreed within 0.13 meV per atom in nine of ten, but about one magnetic run in fifty ended in another state."}, "notes": ["The moments are spins alone, and a site's is that within a sphere whose radius is about 0.4 of its atom's shortest bond. That holds only a third to three quarters of a 4d or 5d ion's spin.", "The values with spin–orbit coupling rest on a further run, with no atom moved and the spins started along c. All the others leave it out.", "The polarisation is averaged over about 0.1 eV.", "r²SCAN binds trivalent Yb too weakly, by about 0.6 eV for each Yb atom beyond its usual error, and divalent YbCl₂ by 0.4, in our tests against measurement. It also puts Yb's filled 4f levels too high, which narrows the gap of a compound of divalent Yb or closes it.", "The magnetic orders were compared without spin–orbit coupling, which is strong on Rh, and can change which is lowest.", "r²SCAN can give a metal moments that are too large, or that the real one lacks, and can choose the wrong order."], "caution": "Some of these results are doubtful; see the notes after them.", "structure": {"cell": {"a": 4.863, "b": 5.004, "c": 5.929, "alpha": 91.19, "beta": 112.27, "gamma": 118.35}, "sites": [["Yb", "1a", 0, 0, 0], ["Rh", "1g", 0, 0.5, 0.5], ["C", "2i", 0.5034, 0.2654, 0.7455], ["O", "2i", 0.2379, 0.2672, 0.7447], ["O", "2i", 0.2436, 0.4806, 0.259], ["O", "2i", 0.4843, 0.9829, 0.2433]], "relaxed_in": "r²SCAN", "starting_structure": "a calculated one from the Alexandria database"}, "values": {"magnetic_order": "ferromagnetic", "kind_of_order_is_decided_in_this_method": true, "net_moment_μB_per_formula_unit": 1.0, "magnetisation_T": 0.1, "site_moments_μB": {"Yb": -0.5, "Rh": 1.13}, "spin_polarisation_at_fermi_level_percent": 100, "whole_band_gap_of_the_insulating_spin_eV": 2.05, "with_spin_orbit": {"sizes_of_spin_moments_μB": {"Yb": 0.4, "Rh": 1.14}, "net_spin_moment_μB_per_formula_unit": 1.13}, "without_it_on_the_same_k_points": {"sizes_of_spin_moments_μB": {"Yb": 0.5, "Rh": 1.12}, "net_spin_moment_μB_per_formula_unit": 1.0}}, "ground_state": {"method": "r²SCAN", "program": "dft", "energy_above_hull_meV_per_atom": 92}, "notes_on_the_results": {"notes": ["By their coarse meshes of k-points, the list's energies can be several meV off.", "The opposed moments on Yb are too small to count in the order's name, and over 0.5 μB they would make it ferrimagnetic.", "This is the lowest state found from 13 collinear starts. The list's distances and energies, per Rh, are from rougher runs with fewer k-points, on the structure relaxed from parallel spins. With the two compared states relaxed and with the full k-points, the best other state lies 6.4 meV per Rh higher. The list leaves out further states, from −18.1 up.", "It is a half-metal, with its gap in the minority spin.", "With an open 4f shell on Yb, the crystal may really have a gap: in our tests r²SCAN left none in NaYbS₂, to which HSE06 gave 2.2 eV."]}}